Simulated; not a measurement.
{"formula": "La3Pt4As2", "space_group": "C2/m", "property": "electric field gradients and quadrupole couplings", "method": {"name": "r²SCAN", "program": "dft", "known_error": "In our tests on 74 crystals, 83 quadrupole couplings of various elements lay typically 10% from the measured ones, and within 25% four times in five, though small ones can be far off."}, "notes": ["The gradients are for atoms at rest. Vzz is the tensor's principal value of largest size. A coupling is the size of eQVzz/h, for the isotope's tabulated quadrupole moment Q (Stone, IAEA, INDC(NDS)-0833, 2021). A site's number counts its element's sites in the structure's order.", "Spin–orbit coupling is left out, which can move the gradients at and beside Pt. In our tests it moved some heavy elements' by next to nothing, and Bi's in Bi₂Se₃ by over half."], "caution": "Some of these results are doubtful; see the notes after them.", "structure": {"cell": {"a": 11.249, "b": 4.315, "c": 8.776, "beta": 106.46}, "sites": [["La", "2a", 0, 0, 0], ["La", "4i", 0.3363, 0, 0.3336], ["Pt", "4i", 0.0544, 0, 0.3837], ["Pt", "4i", 0.2818, 0, 0.9317], ["As", "4i", 0.3896, 0, 0.7187]], "relaxed_in": "r²SCAN", "starting_structure": "a calculated one from the Alexandria database"}, "values": {"sites": {"La1": {"Vzz_1e21_V_per_m2": -6.21, "asymmetry": 0.07, "isotope": "139La", "quadrupole_coupling_size_MHz": 30.9, "highest_NQR_line_MHz": 6.63}, "La2": {"Vzz_1e21_V_per_m2": -7.32, "asymmetry": 0.29, "isotope": "139La", "quadrupole_coupling_size_MHz": 36.5, "highest_NQR_line_MHz": 7.75}, "Pt1": {"Vzz_1e21_V_per_m2": null}, "Pt2": {"Vzz_1e21_V_per_m2": null}, "As": {"Vzz_1e21_V_per_m2": -11.4, "asymmetry": 0.17, "Vzz_axis": "at 90° to its shortest bond (to Pt)", "isotope": "75As", "quadrupole_coupling_size_MHz": 86.0, "highest_NQR_line_MHz": 43.2}}}, "ground_state": {"method": "r²SCAN", "program": "dft", "energy_above_hull_meV_per_atom": 40, "magnetic_order": "none"}, "notes_on_the_results": {"notes": ["In 10²¹ V/m², Vzz comes out as +39.3 (asymmetry 0.12) at Pt1 and +32.9 (asymmetry 0.46) at Pt2. That isn't given as a value, since it's what is left of large parts that cancel, on which our codes have disagreed.", "By Löwdin's projections, As's p orbital along the axis of Vzz holds 1.39 electrons, and the two across it 1.20 each on average. These counts move charge from anions to cations, so they compare only between sites with like neighbours, and to about 0.03 electron. In our tests an imbalance of under 0.2 electron followed the gradient poorly.", "At La1 and La2, a coarser mesh of k-points may change the gradient by up to a quarter, or by 0.04 × 10²¹ V/m² where it is small."]}, "run_times": {"this_property": ["r²SCAN single point with electric field gradients, 2 runs (9 atoms): 22 s (960 k-points) and 37 s (1,920 k-points) on 16 vCPUs (AMD EPYC).", "r²SCAN single point (9 atoms, 480 k-points): 18 s on 16 vCPUs (AMD EPYC).", "Together these used 21 vCPU-minutes."]}}